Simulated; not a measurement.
{"formula": "CeZnGa", "space_group": "P6_3/mmc", "property": "phonon-limited electrical resistivity", "method": {"name": "An attempt at harmonic phonons and their coupling to each spin's electrons by linear response in PBEsol, without spin–orbit coupling", "program": "dft", "known_error": "It leaves out magnons and disorder of the spins, and in our tests it gave 0.24 to 0.79 times the measured resistivities of seven magnets that are ordered at 300 K, and Fe's current a polarisation of 21%, against 77% measured in a film (arXiv:2412.20531), but no crystal in those tests has f electrons among its bands."}, "notes": ["It's in PBEsol since we don't run r²SCAN's linear response on magnets.", "The remaining notes are on the crystal's structure and ground state.", "A real form can lie above another if it is made at high pressure or temperature. DFT can also misrank two forms, as r²SCAN puts rutile above anatase, and hcp Co above bcc.", "r²SCAN leaves the 4f electron of trivalent Ce at the Fermi level, which can make an insulator a metal. A partly filled 4f shell has several states in r²SCAN, and a calculation can end in one that is up to 0.1 eV per atom above the lowest.", "r²SCAN can give a metal moments that are too large, or that the real one lacks, and can choose the wrong order."], "caution": "Some of these results are doubtful; see the notes after them.", "values": {"resistivity_300K_microohm_cm": null}, "structure": {"cell": {"a": 4.476, "c": 7.66}, "sites": [["Ce", "2a", 0, 0, 0], ["Zn", "2c", "1/3", "2/3", 0.25], ["Ga", "2d", "1/3", "2/3", 0.75]], "relaxed_in": "r²SCAN", "starting_structure": "a calculated one from the Materials Project"}, "ground_state": {"method": "r²SCAN", "program": "dft", "energy_above_hull_meV_per_atom": 18, "magnetic_order": "antiferromagnetic"}, "notes_on_the_results": {"notes": ["No value is given. PBEsol loses or turns 55% of its moments, so the response would be of another state than the ground state's. Either state may be the real one. PBEsol treats the f electrons of Ce as ordinary band electrons, which is wrong where they are nearly localised.", "Its moments change by 36% with the smearing and k-points of the linear response, so they are too fragile for it.", "The run wasn't on the structure given, but on the one to which it relaxes again in PBEsol.", "The remaining notes are on the crystal's structure and ground state.", "The crystal lies 18 meV per atom above another structure of this formula, one built by analogy with a form of ErZnGa, in space group P6_3mc."]}, "run_times": {"this_property": ["PBEsol single point (12 atoms, 45 k-points, spin-polarised): 19 s on 4 vCPUs (Intel Xeon).", "PBEsol single point (12 atoms, 400 k-points, spin-polarised): 14 s on 16 vCPUs (Intel Xeon).", "PBEsol relaxation, 2 runs (12 atoms, spin-polarised): 12 s (168 k-points, 4 steps) and 16 s (160 k-points, 6 steps) on 16 vCPUs.", "PBEsol DFPT electron–phonon coupling with its ground state and Boltzmann resistivity, stopped early after an imaginary phonon (12 atoms, 216 k-points, 8-point q-mesh, spin-polarised): 12 min on 60 vCPUs (Intel Xeon).", "Together these used 13 vCPU-hours."]}}